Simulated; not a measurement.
{"formula": "C8H8N4O2", "space_group": "P-1", "property": "electric field gradients and quadrupole couplings", "method": {"name": "r²SCAN+rVV10", "program": "dft", "known_error": "In our tests on 74 crystals, 83 quadrupole couplings of various elements lay typically 10% from the measured ones, and within 25% four times in five, though small ones can be far off."}, "notes": ["The gradients are for atoms at rest. Vzz is the tensor's principal value of largest size. A coupling is the size of eQVzz/h, for the isotope's tabulated quadrupole moment Q (Stone, IAEA, INDC(NDS)-0833, 2021). A site's number counts its element's sites in the structure's order.", "Our tests had no ²H, and no ¹⁴N in a molecule. Where water or a CH₃, NH₃ or NH₄ group turns, a measured coupling is an average, and can be far smaller.", "The remaining notes are on the crystal's structure and ground state.", "In a crystal of molecules, the gap in r²SCAN+rVV10 was typically 35 to 45% narrower than by G₀W₀ in our tests."], "caution": "Some of these results are doubtful; see the notes after them.", "values": {"sites": {"C1": {"Vzz_1e21_V_per_m2": -3.75, "asymmetry": 0.01}, "C2": {"Vzz_1e21_V_per_m2": -1.66, "asymmetry": 0.63}, "C3": {"Vzz_1e21_V_per_m2": 2.01, "asymmetry": 0.29}, "C4": {"Vzz_1e21_V_per_m2": 3.24, "asymmetry": 0.23}, "C5": {"Vzz_1e21_V_per_m2": -2.23, "asymmetry": 0.15}, "C6": {"Vzz_1e21_V_per_m2": 1.32, "asymmetry": 0.65}, "C7": {"Vzz_1e21_V_per_m2": 3.15, "asymmetry": 0.11}, "C8": {"Vzz_1e21_V_per_m2": 1.94, "asymmetry": 0.32}, "H1": {"Vzz_1e21_V_per_m2": 2.64, "asymmetry": 0.19, "isotope": "2H", "quadrupole_coupling_size_MHz": 0.182, "highest_NQR_line_MHz": 0.146}, "H2": {"Vzz_1e21_V_per_m2": 3.24, "asymmetry": 0.2, "isotope": "2H", "quadrupole_coupling_size_MHz": 0.224, "highest_NQR_line_MHz": 0.179}, "H3": {"Vzz_1e21_V_per_m2": 3.41, "asymmetry": 0.16, "isotope": "2H", "quadrupole_coupling_size_MHz": 0.235, "highest_NQR_line_MHz": 0.186}, "H4": {"Vzz_1e21_V_per_m2": 2.88, "asymmetry": 0.07, "isotope": "2H", "quadrupole_coupling_size_MHz": 0.199, "highest_NQR_line_MHz": 0.153}, "H5": {"Vzz_1e21_V_per_m2": 2.85, "asymmetry": 0.05, "isotope": "2H", "quadrupole_coupling_size_MHz": 0.197, "highest_NQR_line_MHz": 0.15}, "H6": {"Vzz_1e21_V_per_m2": 2.86, "asymmetry": 0.05, "isotope": "2H", "quadrupole_coupling_size_MHz": 0.197, "highest_NQR_line_MHz": 0.151}, "H7": {"Vzz_1e21_V_per_m2": 2.87, "asymmetry": 0.08, "isotope": "2H", "quadrupole_coupling_size_MHz": 0.198, "highest_NQR_line_MHz": 0.153}, "H8": {"Vzz_1e21_V_per_m2": 2.84, "asymmetry": 0.22, "isotope": "2H", "quadrupole_coupling_size_MHz": 0.196, "highest_NQR_line_MHz": 0.158}, "O1": {"Vzz_1e21_V_per_m2": 14.4, "asymmetry": 0.69, "isotope": "17O", "quadrupole_coupling_size_MHz": 8.93, "highest_NQR_line_MHz": 2.49}, "O2": {"Vzz_1e21_V_per_m2": 12.7, "asymmetry": 0.69, "isotope": "17O", "quadrupole_coupling_size_MHz": 7.87, "highest_NQR_line_MHz": 2.19}, "N1": {"Vzz_1e21_V_per_m2": -9.13, "asymmetry": 0.44, "Vzz_axis": "at 87° to its shortest bond (to C)", "isotope": "14N", "quadrupole_coupling_size_MHz": 4.51, "highest_NQR_line_MHz": 3.88}, "N2": {"Vzz_1e21_V_per_m2": -12.4, "asymmetry": 0.87, "Vzz_axis": "at 64° to the line to its nearest atom, an H", "isotope": "14N", "quadrupole_coupling_size_MHz": 6.12, "highest_NQR_line_MHz": 5.92}, "N3": {"Vzz_1e21_V_per_m2": 8.44, "asymmetry": 0.83, "Vzz_axis": "at 54° to its shortest bond (to C)", "isotope": "14N", "quadrupole_coupling_size_MHz": 4.17, "highest_NQR_line_MHz": 3.99}, "N4": {"Vzz_1e21_V_per_m2": -7.46, "asymmetry": 0.74, "Vzz_axis": "at 88° to the line to its nearest atom, an H", "isotope": "14N", "quadrupole_coupling_size_MHz": 3.69, "highest_NQR_line_MHz": 3.45}}}, "structure": {"cell": {"a": 6.483, "b": 7, "c": 9.654, "alpha": 105.18, "beta": 101.38, "gamma": 108.43}, "sites": [["C", "2i", 0.0854, 0.0242, 0.2931], ["C", "2i", 0.0634, 0.2667, 0.0024], ["C", "2i", 0.1482, 0.0845, 0.7833], ["C", "2i", 0.1703, 0.8421, 0.0762], ["C", "2i", 0.1565, 0.418, 0.1567], ["C", "2i", 0.1986, 0.6306, 0.3872], ["C", "2i", 0.2202, 0.2269, 0.9294], ["C", "2i", 0.2435, 0.9854, 0.2225], ["H", "2i", 0.0394, 0.2047, 0.4672], ["H", "2i", 0.2251, 0.6361, 0.6828], ["H", "2i", 0.2535, 0.477, 0.78], ["H", "2i", 0.2712, 0.0551, 0.7282], ["H", "2i", 0.2941, 0.8162, 0.0212], ["H", "2i", 0.4012, 0.3091, 0.9888], ["H", "2i", 0.4244, 0.0717, 0.2826], ["H", "2i", 0.4416, 0.2699, 0.5576], ["O", "2i", 0.1641, 0.1692, 0.4348], ["O", "2i", 0.1631, 0.725, 0.5032], ["N", "2i", 0.0397, 0.4829, 0.2528], ["N", "2i", 0.1958, 0.5946, 0.773], ["N", "2i", 0.3772, 0.5172, 0.2246], ["N", "2i", 0.3998, 0.646, 0.3646]], "relaxed_in": "r²SCAN+rVV10", "starting_structure": "a measured one from the Crystallography Open Database"}, "ground_state": {"method": "r²SCAN+rVV10", "program": "dft", "energy_above_hull_meV_per_atom": 235, "magnetic_order": "none"}, "notes_on_the_results": {"notes": ["By Löwdin's projections, N1's p orbital along the axis of Vzz holds 1.55 electrons, and the two across it 1.14 each on average; N2's p orbital along the axis of Vzz holds 1.79 electrons, and the two across it 1.16 each on average; N3's p orbital along the axis of Vzz holds 0.98 electrons, and the two across it 1.41 each on average. These counts move charge from anions to cations, so they compare only between sites with like neighbours, and to about 0.03 electron. In our tests such counts followed large changes of a gradient, but not always those of about 10%.", "Where the asymmetry is near 1, Vzz's sign and axis say little.", "The remaining notes are on the crystal's structure and ground state.", "Its volume ends 6% smaller than in the measured structure from which it began. The calculation leaves out thermal and zero-point expansion."]}, "run_times": {"this_property": ["r²SCAN+rVV10 single point with electric field gradients (44 atoms, 120 k-points): 18 s on 16 vCPUs (AMD EPYC).", "r²SCAN+rVV10 single point (44 atoms, 120 k-points): 33 s on 16 vCPUs (AMD EPYC).", "Together these used 14 vCPU-minutes."]}}